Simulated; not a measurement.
{"formula": "LiCa3OsO6", "space_group": "R-3c", "property": "sound speeds, the Debye temperature, and rough estimates of the thermal conductivity", "method": {"name": "Christoffel's equation for sound, starting from the crystal as relaxed in r²SCAN+D3", "program": "dft", "run_in": "r²SCAN+D3", "by_quantity": ["Debye temperature, longitudinal speed of sound, transverse speed of sound: r²SCAN+D3, from the elastic constants"], "in_general": "The elastic constants, from strained cells in the ground state's own method, give the speeds and the Debye temperature. Cahill's model gives the conductivity of a glass, and Slack's formula a rough one for the crystal, with no scattering calculated and the anharmonicity guessed from Poisson's ratio. In our test on 51 measured crystals, with r²SCAN's elastic constants, Slack's was typically off by a factor of 2.6, either way. The ground state's own program gives the stresses. Our own scripts fit the elastic constants to them, and apply the published formulas."}, "structure": {"cell": {"a": 9.212, "c": 10.698}, "sites": [["Li", "6a", 0, 0, 0.25], ["Ca", "18e", 0.3555, 0, 0.25], ["Os", "6b", 0, 0, 0], ["O", "36f", 0.0283, 0.1848, 0.3931]], "relaxed_in": "r²SCAN+D3", "starting_structure": "a measured one from the Crystallography Open Database"}, "values": {"longitudinal_sound_speed_of_a_polycrystal_in_km/s": 6.21, "shear_sound_speed_of_a_polycrystal_in_km/s": 3.51, "Debye_mean_of_the_sound_speeds_in_km/s": 3.9, "highest_sound_speed_in_any_direction_in_km/s": 6.54, "lowest_sound_speed_in_any_direction_in_km/s": 3.22, "acoustic_impedance_of_a_polycrystal_in_MRayl": 32.5, "Debye_temperature_from_the_elastic_constants_in_K": 508, "least_lattice_thermal_conductivity_at_300_K_by_Cahill's_model_in_W/(m_K)": 1.18, "lattice_thermal_conductivity_at_300_K_by_Slack's_formula_in_W/(m_K)": 6.1}, "notes_on_the_results": {"notes": ["Sound, from the elastic constants by the DFT code's r²SCAN+D3: in a polycrystal 6.21 km/s lengthwise and 3.51 in shear, from a bulk modulus of 116 GPa, a shear modulus of 64.6 GPa and a density of 5.24 g/cm³. Its acoustic impedance is 32.5 MRayl.", "The three waves' speeds in km/s are 6.17, 3.60 and 3.22 along a; 6.54, 3.59 and 3.59 along c. Over all directions they range from 3.22 to 6.54.", "Debye temperature: 508 K, from a mean speed of 3.90 km/s, which is over the single crystal's directions and weights the slowest waves most.", "Cahill's model gives 1.18 W/(m K) at 300 K for the conductivity that its lattice would have as a glass, which is roughly the least that it could have.", "Slack's formula gives 6.1 W/(m K) at 300 K, for 22 atoms in the primitive cell and a Grüneisen parameter of 1.58, which is only guessed from Poisson's ratio, 0.27. No scattering of phonons was calculated."]}, "run_times": {"this_calculation": ["r²SCAN+D3 relaxation in a fixed cell for the elastic constants, 5 runs (22 atoms, 108 k-points, spin-polarised): from 26 s (3 steps) to 68 s (4 steps) on 16 vCPUs (Intel Xeon), summing to 4.5 min."]}}